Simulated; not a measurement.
{"formula": "KCN", "space_group": "Pmmn", "property": "the elastic constants, and the bulk, shear and Young's moduli", "method": {"name": "small strains, starting from the crystal as relaxed in optB88-vdW", "program": "VASP 6.6.1", "run_in": "optB88-vdW", "as_run": ["VASP strained the relaxed crystal, in optB88-vdW."], "by_quantity": ["bulk modulus: optB88-vdW, Hill's mean", "elastic constant C₁₁, elastic constant C₁₂, elastic constant C₁₃, elastic constant C₃₃, elastic constant C₄₄, elastic constant C₆₆: optB88-vdW; in the model cell's axes, which needn't be the real crystal's"], "in_general": "The cell is strained slightly along each independent direction, its atoms are relaxed, and the elastic constants are read from the stresses, in the ground state's own method and magnetic order. The moduli are Hill's means for a dense polycrystal at 0 K. They say how a perfect crystal gives at first, and nothing of when it yields or breaks. Our DFT code, VASP or ABINIT gives the forces and stresses, and our own scripts fit the constants to them. Outside our DFT code they also relax the atoms, and they correct VASP's stress for its cutoff.", "caveats": ["At room temperature it is cubic, with its CN ions oriented at random. This is the ordered orthorhombic form that it takes when cold."]}, "notes": ["VASP strained the relaxed crystal, in optB88-vdW."], "caution": "Some of these results are doubtful; see the notes after them.", "values": {"bulk_modulus_in_GPa": 19, "shear_modulus_in_GPa": 6, "Young's_modulus_in_GPa": 17}, "structure": {"origin_choice": 2, "cell": {"a": 4.133, "b": 6.031, "c": 5.294}, "sites": [["K", "2a", 0.25, 0.25, 0.2234], ["C", "2b", 0.25, 0.75, 0.3637], ["N", "2b", 0.25, 0.75, 0.1416]], "relaxed_in": "optB88-vdW", "starting_structure": "a calculated one from the Materials Cloud three-dimensional crystals database, as copied in the data set Massive Atomic Diversity"}, "notes_on_the_results": {"notes": ["Elastic constants in GPa (atoms relaxed under strains of about 1%, x along a and y in the plane of a and b): C₁₁ = 29.6, C₁₂ = 3.1, C₁₃ = 23.2, C₂₂ = 40.1, C₂₃ = 4.9, C₃₃ = 44.2, C₄₄ = 2.6, C₅₅ = 4.1, C₆₆ = 4.0.", "A polycrystal, by Hill's mean: bulk modulus 18.9 GPa, shear modulus 6.1 GPa, Young's modulus 16.5 GPa, Poisson's ratio 0.35. The crystal is so anisotropic that the mean is only a rough guide, since Reuss's and Voigt's bounds put the shear modulus between 4.6 and 7.6 GPa."]}, "run_times": {"this_calculation": ["The learned potential PET-OMat, finite-difference Hessian to precondition DFT's relaxation, 7 runs (6 atoms): 7 to 9 s each on 4 vCPUs (AMD EPYC), summing to 54 s.", "VASP, optB88-vdW relaxation in a fixed cell for the elastic constants, 7 runs (6 atoms, 144 k-points): from 45 s (2 steps) to 4.1 min (8 steps) on 16 vCPUs, summing to 13 min.", "Together these used 3.4 vCPU-hours."]}}